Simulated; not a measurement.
{"formula": "TiSnO4", "space_group": "Cm", "property": "lattice thermal conductivity", "of": {"temperature_K": 300}, "method": {"name": "the phonons' Boltzmann equation with three-phonon, four-phonon and isotope scattering, and wave-like tunnelling between branches, on forces from r²SCAN", "program": "The DFT code, phono3py 4.13 and FourPhonon 1.3, with our own scripts for the force constants", "known_error": "In our test of r²SCAN near 300 K on 44 crystals that are bonded in three dimensions, it lay typically 13% above single crystals' measured values and 50% above polycrystals', and one in ten was off by a factor of 2."}, "notes": ["The crystal is taken as perfectly ordered, and any mixing of its elements on one kind of site, as in a solid solution, would usually lower the conductivity, and greatly if their masses differ widely.", "The conductivity is a mean over directions, for the perfect lattice as it is at 0 K, whether or not that survives to this temperature.", "The force constants were fitted to the forces in 142 randomly displaced supercells, with Born charges found by perturbation theory with r²SCAN.", "The strongest bonds set the cubic forces' share, which says little of a loosely held atom.", "The carriers' medians are weighted by the heat that each mode carries, and that of the free path needn't be the product of the other two. These medians follow whichever modes still carry the heat, so more scattering can raise them.", "Branches are counted from the lowest at each wavevector.", "The phonons' mesh has 350 wavevectors, and a listed mode's share of the heat is that of all its equivalent wavevectors together. The modes nearest Γ also stand for the longer waves that the mesh misses, so their shares, and those of the lowest frequencies, depend on the mesh.", "Tunnelling between branches is in the conductivity, and is left out of the shares of the heat and of the medians.", "An element's sites are numbered in the order in which the structure lists them.", "Wavevectors q are in the reciprocal axes of the conventional cell.", "The values leave out spin–orbit coupling.", "The remaining notes are on the crystal's structure and ground state.", "The gap in r²SCAN is typically 20 to 30% too narrow, by our tests."], "values": {"conductivity_W_per_m_K": 9.0, "conductivity_by_axis_W_per_m_K": {"a": 8.3, "b": 10, "c": 7.3}, "principal_conductivities_W_per_m_K": [6.9, 9.8, 10], "isotopically_pure_conductivity_W_per_m_K": 9.1, "conductivity_in_100_nm_grains_W_per_m_K": 5.8, "conductivity_by_axis_within_one_100_nm_grain_W_per_m_K": {"a": 5.2, "b": 6.6, "c": 4.8}, "frequency_below_which_heat_is_carried_in_100_nm_grains_cm-1": {"50%": 98, "90%": 239}, "percent_of_heat_by_the_lowest_three_branches_in_100_nm_grains": 59, "lattice_thermal_diffusivity_mm2_per_s": 3.3, "isochoric_heat_capacity_MJ_per_m3_K": 2.72, "heat_carriers": {"median_free_path_nm": 44, "median_speed_km_per_s": 3.7, "median_lifetime_ps": 9.4, "percent_of_heat_capacity_that_carries_half_the_heat": 0.72}, "frequency_below_which_heat_is_carried_cm-1": {"50%": 76, "90%": 197}, "percent_of_heat_by_frequency_cm-1": {"0 to 50": 26, "50 to 100": 41, "100 to 150": 13, "150 to 200": 10, "200 to 250": 4, "250 to 300": 2, "over 300": 3}, "percent_of_heat_by_branch": {"1": 35, "2": 24, "3": 15, "4": 1, "5": 2, "6": 3, "7 to 54": 21}, "modes_that_carry_the_most_heat": [{"branch": 2, "at": "q = (0, 1/7, 0)", "equivalent_wavevectors": 2, "frequency_cm-1": 33, "speed_km_per_s": 4.4, "lifetime_ps": 100, "percent_of_heat": 4.2}, {"branch": 1, "at": "q = (0, 1/7, 0)", "equivalent_wavevectors": 2, "frequency_cm-1": 20, "speed_km_per_s": 2.8, "lifetime_ps": 210, "percent_of_heat": 3.5}, {"branch": 3, "at": "q = (1/5, 0, 0)", "equivalent_wavevectors": 2, "frequency_cm-1": 66, "speed_km_per_s": 8.3, "lifetime_ps": 21, "percent_of_heat": 3.4}, {"branch": 1, "at": "q = (1/5, 0, 0)", "equivalent_wavevectors": 2, "frequency_cm-1": 33, "speed_km_per_s": 4.2, "lifetime_ps": 77, "percent_of_heat": 3.2}, {"branch": 1, "at": "q = (1/5, 1/7, 0)", "equivalent_wavevectors": 4, "frequency_cm-1": 40, "speed_km_per_s": 3.7, "lifetime_ps": 44, "percent_of_heat": 2.4}, {"branch": 1, "at": "q = (1/5, 1/7, −1/5)", "equivalent_wavevectors": 4, "frequency_cm-1": 52, "speed_km_per_s": 3.9, "lifetime_ps": 34, "percent_of_heat": 2.4}, {"branch": 2, "at": "q = (1/5, 0, −1/5)", "equivalent_wavevectors": 2, "frequency_cm-1": 41, "speed_km_per_s": 3.9, "lifetime_ps": 53, "percent_of_heat": 2.3}, {"branch": 3, "at": "q = (1/5, 1/7, 0)", "equivalent_wavevectors": 4, "frequency_cm-1": 87, "speed_km_per_s": 7.7, "lifetime_ps": 9.4, "percent_of_heat": 2.3}], "heat_capacity_weighted_anharmonic_linewidth_percent_of_frequency": 2.1, "cubic_forces_at_classical_thermal_displacements_percent_of_harmonic": 14, "four_phonon_percent_of_heat_carrying_phonons_scattering": 6, "tunnelling_percent_of_conductivity": 7}, "structure": {"cell": {"a": 9.078, "b": 6.603, "c": 7.346, "beta": 112.33}, "sites": [["Ti", "2a", 0, 0, 0], ["Ti", "2a", 0.02, 0, 0.5073], ["Ti", "2a", 0.3414, 0, 0.8175], ["Sn", "2a", 0.343, 0, 0.317], ["Sn", "2a", 0.6761, 0, 0.1499], ["Sn", "2a", 0.6811, 0, 0.6532], ["O", "2a", 0.1153, 0, 0.7772], ["O", "2a", 0.2446, 0, 0.5303], ["O", "2a", 0.4383, 0, 0.1052], ["O", "2a", 0.5667, 0, 0.8463], ["O", "2a", 0.7909, 0, 0.4534], ["O", "2a", 0.9136, 0, 0.1893], ["O", "4b", 0.0144, 0.297, 0.4802], ["O", "4b", 0.1692, 0.1922, 0.1442], ["O", "4b", 0.351, 0.3019, 0.829]], "relaxed_in": "r²SCAN", "starting_structure": "a calculated one from the Materials Project"}, "ground_state": {"method": "r²SCAN", "program": "dft", "energy_above_hull_meV_per_atom": 34, "magnetic_order": "none"}, "notes_on_the_results": {"notes": ["The direction of the lowest principal value lies 23° from c.", "The conductivity would be 6% higher without four-phonon scattering, and 1% higher in the relaxation-time approximation.", "Our own correction for the longest sound waves, which phono3py's mesh samples poorly, gives 16% of the conductivity.", "The grains' walls are taken to scatter every phonon. The conductivity in grains includes 0.65 W/(m K) of tunnelling, which was calculated again with the walls' scattering added to the modes' widths. The values by axis within one grain include tunnelling.", "Tunnelling isn't calculated again for the mean values without four-phonon scattering and with one isotope of each element, but is held at 0.64 W/(m K).", "By the fitted force constants, the lowest optical mode at Γ is 100 cm⁻¹, moving the atoms mostly along b, with 58% of its kinetic energy on Ti (32% on Ti1 and 23% on Ti3) and 36% on Sn (34% on Sn1); and the lowest mode of the waves that double the cell, at q = (0, 0, 1/2), is 74 cm⁻¹, moving the atoms mostly along b, with 48% of its kinetic energy on Sn (30% on Sn2 and 11% on Sn1), 40% on Ti (22% on Ti1 and 18% on Ti3) and 12% on O. A mode can be low because its atoms are heavy, so these shares needn't show which atom is held most loosely.", "A separate calculation of its harmonic spectrum, by frozen waves, found no imaginary mode at its own wavevectors.", "The remaining notes are on the crystal's structure and ground state.", "Another structure of this formula, one from the Materials Project in space group Cmmm, lies 9 meV per atom below the crystal."]}, "run_times": {"this_property": ["Drawing of randomly displaced supercells: 3 s on 4 vCPUs (AMD EPYC).", "r²SCAN single point, 34 runs: from 19 s (54 atoms, 4 k-points) to 33 s (54 atoms, 2×2×2 k-mesh) on 4 vCPUs (AMD EPYC), summing to 16 min.", "r²SCAN single point, 112 runs: from 9 s (72 atoms, 6 k-points) to 31 s (90 atoms, 12 k-points) on 16 vCPUs (AMD EPYC), summing to 29 min.", "r²SCAN DFPT permittivity and Born charges with their ground state (18 atoms, 75 k-points, further k-points of its own for the field's response): 32 s on 16 vCPUs (AMD EPYC).", "phono3py and FourPhonon, phonon Boltzmann transport with three-phonon scattering and randomly sampled four-phonon processes, after a fit of force constants to given forces (18 atoms, 350 three-phonon q-points): 16 min on 16 vCPUs (AMD EPYC).", "Together these used 13 vCPU-hours."]}}